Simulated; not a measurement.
{"formula": "V2P", "space_group": "Pnma", "property": "electron–phonon coupling and superconductivity", "method": {"name": "Harmonic phonons and their coupling to the electrons by linear response in r²SCAN, without spin–orbit coupling, and then the isotropic Eliashberg equations, with an assumed μ* of 0.13, the conventional value (arXiv:cond-mat/9604124), which we take at the phonons' root mean square energy", "program": "dft", "known_error": "In our tests on 39 superconductors it gave 0.3 to 5.5 times the measured transition temperature, and typically 1.3 times, on 20 its λ was typically 1.5 times the value inferred from experiment, and a few metals that hardly superconduct, or don't, got transitions of up to 12 K."}, "notes": ["The mesh of phonons stands for a supercell 12 Å wide. The electrons' smearing of 0.4 eV, with which the phonons were calculated, can hide a weak charge-density wave. For the sums over the Fermi surface, the phonons and their coupling were interpolated onto a much denser mesh.", "With an eighth of the points on the mesh for the Fermi surface, λ comes out within 1%, and the transition within 0.1 K. The full mesh's density of states is within 3% of the converged one. The phonons' own mesh wasn't refined. At q = (0, 0, 0.5), q = (0, 0.5, 0.5), q = (0.5, 0, 0) and q = (0.5, 0.5, 0) in the reciprocal axes of the cell that is given, where a distortion would double the primitive cell, the phonons are merely interpolated, so an instability there could be missed.", "In our test, V and two compounds of Ni got three to five times their measured transitions, and other crystals that are rich in V, Cr or Ni may too.", "Our own script gets the gap at 0 K, which is Δ and not 2Δ, from the isotropic transition by Mitrović's fit, the coherence length from that gap, and the penetration depth from λ and the plasma energy, as means over directions for a crystal without defects."], "caution": "The crystal's structure or ground state is in some doubt; see the notes after the results.", "structure": {"cell": {"a": 6.128, "b": 3.264, "c": 7.526}, "sites": [["V", "4c", 0.0425, 0.25, 0.168], ["V", "4c", 0.1393, 0.25, 0.5584], ["P", "4c", 0.251, 0.25, 0.8581]], "relaxed_in": "r²SCAN", "starting_structure": "a calculated one from the Materials Project"}, "values": {"electron_phonon_coupling_lambda": 0.57, "lambda_by_the_element_that_moves": {"V": 0.46, "P": 0.11}, "three_lowest_branches_share_of_lambda_percent": 15, "most_strongly_coupled_share_of_the_zone_that_gives_half_of_lambda_percent": 47, "superconducting_temperature_K": 3.5, "superconducting_temperature_at_other_mu_star_K": {"0.10": 5.3, "0.16": 2.1}, "superconducting_temperature_anisotropic_K": 3.5, "superconducting_temperature_by_mcmillans_formula_K": 3.8, "superconducting_temperature_by_allen_and_dynes_formula_K": 3.9, "superconducting_gap_meV": 0.53, "gap_spread_percent": 35, "london_penetration_depth_nm": 67, "coherence_length_nm": 80, "sommerfeld_coefficient_with_phonon_enhancement_mJ_per_K2_per_mol_of_formula_units": 7.1, "states_of_both_spins_at_fermi_level_per_eV_per_atom": 0.64, "plasma_energy_eV": 3.7, "root_mean_square_fermi_speed_1e6_m_per_s": 0.32, "coupling_weighted_logarithmic_mean_phonon_energy_meV": 25, "coupling_weighted_root_mean_square_phonon_energy_meV": 28, "lambda_times_mean_square_phonon_energy_meV2": 450, "phonon_energy_below_which_half_of_lambda_lies_meV": 24, "highest_phonon_energy_meV": 63}, "ground_state": {"method": "r²SCAN", "program": "dft", "energy_above_hull_meV_per_atom": 0, "magnetic_order": "none"}, "notes_on_the_results": {"notes": ["The anisotropic transition temperature is from equations that let the gap vary over the Fermi surface, and follow the density of states away from the Fermi level. At a quarter of that temperature, the middle 90% of the states at the Fermi level have gaps of 0.42 to 0.60 meV, a spread of 35% of their mean.", "The remaining notes are on the crystal's structure and ground state.", "Learned potentials relaxed some other structures of this formula and put them higher, and DFT didn't calculate them, so one may still be lower."]}, "run_times": {"this_property": ["r²SCAN single point, 2 runs (12 atoms): 4 s (60 k-points) and 18 s (600 k-points) on 4 vCPUs (Intel Xeon 6975P-C).", "r²SCAN relaxation (12 atoms, 270 k-points, 3 steps): 12 s on 4 vCPUs (Intel Xeon 6975P-C).", "r²SCAN DFPT electron–phonon coupling with its ground state, Boltzmann resistivity and Eliashberg equations (12 atoms, 216 k-points, 8-point q-mesh, 4,096-point fine k- and q-mesh): 1.7 h on 60 vCPUs (Intel Xeon).", "Together these used 100 vCPU-hours."]}}